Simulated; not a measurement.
{"formula": "Fe2AsP3", "space_group": "Pm", "property": "Mössbauer parameters", "of": {"nucleus": "57Fe"}, "method": {"name": "r²SCAN", "program": "dft", "known_error": "In our tests its isomer shifts missed 37 measured ones by 0.07 mm/s on average, and its splittings were typically a quarter off, but far more in FeSi, FeP and FeSe and where d orbitals are nearly degenerate."}, "notes": ["The parameters are for atoms at rest. Velocities are for the γ ray of 14.41 keV. The splitting has the sign of eQVzz, for the excited level's tabulated quadrupole moment Q of +160 mb (Stone, IAEA, INDC(NDS)-0833, 2021). A site's number counts its element's sites in the structure's order.", "The isomer shift is against α-iron, at room temperature, from the density at the nucleus by a straight line that is fitted to the measured shifts of 37 sites.", "Where the asymmetry is near 1, the signs and Vzz's axis say little.", "The remaining notes are on the crystal's structure and ground state.", "r²SCAN puts the magnetic metals Cr, Fe and Co too low in energy beside many of their compounds, so one that has been made can seem unstable, most of all where that element is among its competing phases."], "values": {"sites": {"Fe1": {"isomer_shift_mm_per_s": 0.09, "quadrupole_splitting_mm_per_s": -2.12, "Vzz_1e21_V_per_m2": -11.3, "asymmetry": 0.91, "Vzz_axis": "along its bonds to As and P"}, "Fe2": {"isomer_shift_mm_per_s": 0.09, "quadrupole_splitting_mm_per_s": 1.91, "Vzz_1e21_V_per_m2": 10.1, "asymmetry": 0.93, "Vzz_axis": "along b"}}, "mean_isomer_shift_mm_per_s": 0.09}, "structure": {"cell": {"a": 5.01, "b": 2.759, "c": 5.72, "beta": 90.67}, "sites": [["Fe", "1a", 0, 0, 0], ["Fe", "1b", 0.4839, 0.5, 0.5139], ["As", "1a", 0.8254, 0, 0.3768], ["P", "1a", 0.1757, 0, 0.6466], ["P", "1b", 0.3236, 0.5, 0.1382], ["P", "1b", 0.6671, 0.5, 0.8777]], "relaxed_in": "r²SCAN", "starting_structure": "a calculated one from the Open Quantum Materials Database"}, "ground_state": {"method": "r²SCAN", "program": "dft", "energy_above_hull_meV_per_atom": 29, "magnetic_order": "none"}, "notes_on_the_results": {"notes": ["By Löwdin's projections, Fe1's d orbitals hold 7.06 electrons, and dxy + dx²−y² − (dxz + dyz)/2 − dz² is −0.35, with z along the axis of Vzz; Fe2's d orbitals hold 7.07 electrons, and dxy + dx²−y² − (dxz + dyz)/2 − dz² is +0.25, with z along the axis of Vzz. These counts move charge from anions to cations, so they compare only between sites with like neighbours, and to about 0.03 electron. A positive imbalance makes Vzz more positive, but uneven p orbitals, which aren't counted, often outweigh it.", "The remaining notes are on the crystal's structure and ground state.", "At its size, the gap in r²SCAN is typically 20 to 40% too narrow, by our tests, and can be under half the real one."]}, "run_times": {"this_property": ["r²SCAN single point with electric field gradients (6 atoms, 480 k-points): 17 s on 4 vCPUs (AMD EPYC).", "r²SCAN single point (6 atoms, 480 k-points): 19 s on 4 vCPUs (AMD EPYC).", "Together these used 2.4 vCPU-minutes."]}}